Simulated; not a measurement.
{"formula": "Tl2CdSnTe4", "space_group": "I-42m", "property": "surface energy and band edges", "of": {"face": "(2 1 1)", "terminations": ["TlSn, with Te at 0.20 Å beneath it as cut", "TlCd, with Te at 0.27 Å beneath it as cut"]}, "method": {"name": "r²SCAN+rVV10 on a slab", "program": "dft"}, "notes": ["The cut breaks 10.3 Tl–Te (3.57 to 3.64 Å), 1.3 Cd–Te (2.87 Å) and 1.3 Sn–Te (2.78 Å) bonds per nm², besides 1.3 Tl–Tl (3.61 Å) contacts, for the two new faces together.", "The slab's two sides differ, so its energy and stress are their means, and any pair of numbers is in the order of the terminations.", "The slab is bare and stoichiometric. A learned potential (PET-OMat) chose its cut.", "The values leave out spin–orbit coupling.", "The remaining notes are on the crystal's structure and ground state.", "Without spin–orbit coupling, a narrow gap in r²SCAN+rVV10 of a compound of Sb, Te, Hg or Tl can be too wide as well as too narrow."], "caution": "Some of these results are doubtful; see the notes after them.", "structure": {"cell": {"a": 8.507, "c": 7.221}, "sites": [["Tl", "4c", 0, 0.5, 0], ["Cd", "2a", 0, 0, 0], ["Sn", "2b", 0, 0, 0.5], ["Te", "8i", 0.1807, 0.1807, 0.2595]], "relaxed_in": "r²SCAN+rVV10", "starting_structure": "a measured one from the Crystallography Open Database", "slab": {"atoms": 48, "thickness_A": 20.2, "surface_cell": {"a": 7.02, "b": 11.16, "gamma": 97.4}}}, "values": {"mean_surface_energy_J_per_m2": null, "ionisation_energy_eV": null, "electron_affinity_eV": null}, "ground_state": {"method": "r²SCAN+rVV10", "program": "dft", "energy_above_hull_meV_per_atom": 0, "magnetic_order": "none"}, "notes_on_the_results": {"notes": ["As cut, the slab has an electric field inside, from a polar cut or from charge that passes between its sides, and it wasn't relaxed. Another termination of this face needn't have one. Such a field tilts a slab's levels, and makes its energy depend on its thickness. So its figures are unreliable, and none is given as a value."], "on_the_method": {"known_error": "None applies, since it gives no value."}}, "run_times": {"this_property": ["The learned potential PET-OMat, first guess at the structure, which DFT may not use (8 atoms): 10 s on 4 vCPUs (AMD EPYC).", "The learned potential PET-OMat, screening and relaxations of candidate slabs, 4 runs (at most 128 atoms): from 41 s (1 face) to 3.3 min (12 faces) on 16 vCPUs (Intel Xeon), summing to 6.8 min.", "r²SCAN+rVV10 relaxation in a fixed cell, 3 runs (cell with vacuum): from 43 s (24 atoms, 12 k-points, 5 steps) to 3.8 min (40 atoms, 12 k-points, 4 steps) on 4 vCPUs, summing to 7.9 min.", "r²SCAN+rVV10 relaxation in a fixed cell (32 atoms, 16 k-points, cell with vacuum, 4 steps): 6 s on one H100 GPU.", "r²SCAN+rVV10 single point, 11 runs: from 10 s (8 atoms, 128 k-points) to 3.9 min (40 atoms, 16 k-points, cell with vacuum) on 4 vCPUs, summing to 18 min.", "r²SCAN+rVV10 single point, 7 runs: from 17 s (24 atoms, 9 k-points, cell with vacuum) to 5.8 min (48 atoms, 40 k-points, cell with vacuum) on 16 vCPUs, summing to 17 min.", "r²SCAN+rVV10 single point with band energies (40 atoms, 16 k-points, bands at 16 k-points, cell with vacuum): 83 s on 16 vCPUs (Intel Xeon).", "r²SCAN+rVV10 single point with band energies, 2 runs: 12 s (8 atoms, 4×4×4 k-mesh, bands at 1 k-point) and 3.5 min (32 atoms, 16 k-points, bands at 20 k-points, cell with vacuum) on 4 vCPUs (Intel Xeon).", "HSE06 single point with band energies (8 atoms, 4×4×4 k-mesh, bands at 5 k-points): 63 s on 16 vCPUs (AMD EPYC).", "HSE06 single point, 2 runs (24 atoms, cell with vacuum): 81 s (6 k-points) and 2.0 min (9 k-points) on 16 vCPUs (Intel Xeon).", "Together these used 9.9 vCPU-hours and 6 s of an H100.", "These runs were for 5 cuts of its faces together."]}}